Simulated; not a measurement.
{"formula": "LiCoO2", "space_group": "R-3m", "property": "the elastic constants, and the bulk, shear and Young's moduli", "method": {"name": "small strains, starting from the crystal as relaxed in PBEsol", "program": "our DFT code", "run_in": "PBEsol", "as_run": ["Our DFT code strained the relaxed crystal, in PBEsol."], "by_quantity": ["bulk modulus: PBEsol, Hill's mean"], "in_general": "The cell is strained slightly along each independent direction, its atoms are relaxed, and the elastic constants are read from the stresses, in the ground state's own method and magnetic order. The moduli are Hill's means for a dense polycrystal at 0 K. They say how a perfect crystal gives at first, and nothing of when it yields or breaks. Our DFT code, VASP or ABINIT gives the forces and stresses, and our own scripts fit the constants to them. Outside our DFT code they also relax the atoms, and they correct VASP's stress for its cutoff."}, "notes": ["Our DFT code strained the relaxed crystal, in PBEsol."], "structure": {"cell": {"a": 2.816, "c": 13.799}, "sites": [["Li", "3a", 0, 0, 0], ["Co", "3b", 0, 0, 0.5], ["O", "6c", 0, 0, 0.239]], "relaxed_in": "PBEsol", "starting_structure": "a measured one from the Crystallography Open Database"}, "values": {"bulk_modulus_in_GPa": 158, "shear_modulus_in_GPa": 90, "Young's_modulus_in_GPa": 228}, "notes_on_the_results": {"notes": ["Elastic constants in GPa (atoms relaxed under strains of about 1%, x along a and y in the plane of a and b): C₁₁ = 367, C₁₂ = 112, C₁₃ = 73.4, C₃₃ = 224, C₄₄ = 60.0, C₁₄ = −2.3.", "A polycrystal, by Hill's mean: bulk modulus 158 GPa, shear modulus 90.3 GPa, Young's modulus 228 GPa, Poisson's ratio 0.26."]}, "run_times": {"this_calculation": ["Our DFT code, PBEsol relaxation in a fixed cell for the elastic constants, 4 runs (4 atoms, 1,728 k-points): from 13 s (3 steps) to 16 s (4 steps) on 4 vCPUs (Intel Xeon), summing to 57 s."]}}